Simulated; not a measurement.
{"formula": "Ba2Mg16Ag", "space_group": "R3m", "property": "Bader charges", "method": {"name": "r²SCAN, with Bader's analysis of an all-electron density by linearised augmented plane waves (LAPW), on the structure that was relaxed by PAW", "program": "The DFT code, after a first analysis in the DFT code", "known_error": "LAPW is used since a first analysis by PAW showed a very flat density between the atoms. There a small change of the density can create, remove or multiply the electrons outside the atoms, and the DFT code warns that even a small error or strain can change an atom's charge by over 1 e. We give no figure for LAPW's own error, and these values are for one functional, one volume and one k-mesh, and for its default basis. A larger basis can still change or remove a faint maximum."}, "notes": ["Sites are numbered by element in the order of the structure's list, and are given only where an element's atoms differ by 0.05 e or more.", "A Bader charge is not an oxidation state: in a salt it's usually smaller, and in an alloy it also counts how the atoms share the space.", "Our own script averages the atoms' charges, and gives any maximum of the density on a bond between two like atoms of a non-metal or metalloid to those atoms.", "Electrons between the atoms, as in an electride, count as an atom's unless the density has a maximum there."], "values": {"mean_charges_e": {"Ba": 1.07, "Mg": -0.02, "Ag": -1.86}, "charges_of_unlike_sites_e": {"Mg1": 0.56, "Mg2": -0.27, "Mg3": -0.15, "Mg4": 0.6, "Mg5": -0.23}, "mean_basin_volumes_Å3": {"Ba": 32.0, "Mg": 24.5, "Ag": 40.0}}, "structure": {"cell": {"a": 10.557, "c": 15.419}, "sites": [["Ba", "3a", 0, 0, 0], ["Ba", "3a", 0, 0, 0.3252], ["Mg", "3a", 0, 0, 0.5766], ["Mg", "9b", 0.1639, 0.8361, 0.8415], ["Mg", "9b", 0.168, 0.832, 0.15], ["Mg", "9b", 0.1702, 0.8298, 0.496], ["Mg", "18c", 0.0002, 0.2909, 0.6631], ["Ag", "3a", 0, 0, 0.7635]], "relaxed_in": "r²SCAN", "starting_structure": "a calculated one from the Alexandria database"}, "ground_state": {"method": "r²SCAN", "program": "dft", "energy_above_hull_meV_per_atom": 28, "magnetic_order": "none"}, "notes_on_the_results": {"notes": ["LAPW finds no maxima of the density that belong to no atom, but a small change of the density could create some.", "A run by PAW on the same build, with a cutoff of 700 eV, has no electrons outside the atoms, and the same charges within 0.03 e."]}, "run_times": {"this_property": ["r²SCAN single point with Bader charges (19 atoms, 200 k-points): 39 s on 16 vCPUs (AMD EPYC).", "r²SCAN all-electron LAPW single point with Bader charges (19 atoms, 200 k-points): 4.9 min on 4 vCPUs (Intel Xeon).", "r²SCAN single point with Bader charges (19 atoms, 200 k-points, 700 eV cutoff): 53 s on 4 vCPUs (Intel Xeon).", "Together these used 34 vCPU-minutes."]}}